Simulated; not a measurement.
{"formula": "Cr3GaCN", "space_group": "P-3m1", "property": "relaxed structure and formation energy", "method": {"name": "r²SCAN", "program": "dft", "known_error": "On magnetic metals in our tests, it missed measured formation enthalpies by 0.08 eV per atom and volumes by 2% on average. Its competing phases and elements may have used any of our builds. Put on one zero, their energies agreed within 0.13 meV per atom in nine of ten, but about one magnetic run in fifty ended in another state."}, "notes": ["A learned potential took the relaxation's first steps, and DFT finished it. No distortion of lower symmetry was looked for, except any that an order of spins or orbitals brings, so the crystal may be unstable against one.", "The hull is built from a list of measured and predicted phases of these elements, in the same method. Most of those were relaxed by a learned potential and then loosely by DFT, which in a few left the potential's cell as it was.", "In our tests the cohesive energies of 22 transition metals missed by 0.4 eV per atom on average, and a compound carries its elements' errors in proportion.", "The states at the Fermi level are averaged over about 0.1 eV.", "A label such as Cr1 counts that element's sites, in the structure's order.", "Our list of phases has no other structure of this formula, so none was compared.", "r²SCAN can give a metal moments that are too large, or that the real one lacks, and can choose the wrong order."], "values": {"formation_energy_eV_per_atom": -0.321, "energy_above_hull_meV_per_atom": 36, "cohesive_energy_eV_per_atom": 4.61, "band_gap_eV": 0.0, "states_at_fermi_level_per_eV_per_atom": 0.44, "unenhanced_sommerfeld_coefficient_mJ_per_K2_per_mol_of_atoms": 1.03, "density_g_per_cm3": 6.48, "volume_Å3_per_atom": 10.76, "magnetic_order": "antiferromagnetic", "kind_of_order_is_decided_in_this_method": true, "net_moment_μB_per_formula_unit": 0.0, "dimensions_of_bonding": 3, "is_polar": false, "nearest_neighbours_Å": {"Cr–C": 1.98, "Cr–N": 2.03, "Cr–Ga": 2.66}, "neighbours": {"Cr1": "6 C at 2.08 Å and 12 Cr (6 at 2.84 and 6 at 2.91 Å) [CrC₆ octahedron]", "Cr2": "6 N at 2.08 Å and 12 Cr (6 at 2.90 and 6 at 2.91 Å) [CrN₆ octahedron]", "Cr3": "3 C at 1.98 Å, 3 Ga at 2.66 Å and 9 Cr (3 at 2.84 and 6 at 2.91 Å)", "Cr4": "3 N at 2.03 Å, 3 Ga at 2.69 Å and 9 Cr (3 at 2.90 and 6 at 2.91 Å)", "Ga": "6 Cr (3 at 2.66 and 3 at 2.69 Å) and 6 Ga at 2.91 Å [anticuboctahedron]", "C": "6 Cr (3 at 1.98 and 3 at 2.08 Å) [CCr₆ octahedron]", "N": "6 Cr (3 at 2.03 and 3 at 2.08 Å) [NCr₆ octahedron]"}, "lowest_mixture_of_other_formulas": [{"formula": "Cr2GaC", "space_group": "P6_3/mmc", "share_of_atoms": 0.667, "formation_energy_eV_per_atom": -0.105, "structure_is_from": "the Materials Project"}, {"formula": "CrN", "space_group": "Fm-3m", "share_of_atoms": 0.333, "formation_energy_eV_per_atom": -0.862, "structure_is_from": "the Materials Project"}], "energy_above_that_mixture_meV_per_atom": 36}, "structure": {"cell": {"a": 2.905, "c": 17.666}, "sites": [["Cr", "1a", 0, 0, 0], ["Cr", "1b", 0, 0, 0.5], ["Cr", "2d", "1/3", "2/3", 0.1301], ["Cr", "2d", "1/3", "2/3", 0.3661], ["Ga", "2c", 0, 0, 0.2468], ["C", "2d", "1/3", "2/3", 0.93], ["N", "2d", "1/3", "2/3", 0.5694]], "relaxed_in": "r²SCAN", "before_relaxation": {"source": "a calculated one from the Open Quantum Materials Database", "space_group": "P-3m1", "cell": {"a": 2.888, "c": 17.344}, "sites": [["Cr", "1a", 0, 0, 0], ["Cr", "1b", 0, 0, 0.5], ["Cr", "2d", "1/3", "2/3", 0.1265], ["Cr", "2d", "1/3", "2/3", 0.3674], ["Ga", "2c", 0, 0, 0.2478], ["C", "2d", "1/3", "2/3", 0.9302], ["N", "2d", "1/3", "2/3", 0.5712]]}}, "notes_on_the_results": {"notes": ["Through its 0 to 6 C and 0 to 6 N, each Cr shares edges with 3 to 12 Cr, and corners with 6 to 9 Cr (Cr–C/N–Cr 92 to 178°). That count leaves out Ga.", "The formation energy is relative to antiferromagnetic bcc Cr, α-Ga, graphite and N₂ molecules.", "In its magnetic order, a distortion strains the crystal by up to 2.1% and shifts atoms by up to 0.10 Å, which is averaged out in the structure that is given. Before that averaging, Cr4 has 3 N (2 at 2.01 and 1 at 2.07 Å)."]}, "run_times": {"relaxation_and_ground_state": ["The learned potential PET-OMat, first guess at the structure, which DFT may not use (12 atoms): 8 s on 4 vCPUs (AMD EPYC).", "r²SCAN single point, 33 runs (12 atoms): from 7 s (128 k-points, spin-polarised) to 25 s (288 k-points, spin-polarised, light settings) on 4 vCPUs (AMD EPYC), summing to 8.8 min.", "r²SCAN single point, 21 runs (spin-polarised): from 9 s (12 atoms, 867 k-points) to 23 s (24 atoms, 336 k-points) on 16 vCPUs (AMD EPYC), summing to 5.0 min.", "r²SCAN relaxation, 10 runs (spin-polarised): from 15 s (12 atoms, 288 k-points, 7 steps) to 83 s (24 atoms, 168 k-points, 8 steps) on 16 vCPUs (AMD EPYC), summing to 5.0 min.", "r²SCAN single point with band energies (24 atoms, 336 k-points, bands at 257 k-points, spin-polarised): 72 s on 16 vCPUs (AMD EPYC).", "Together these used 3.6 vCPU-hours."]}}